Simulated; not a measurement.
{"subject": "Si with Ge on 0.463% of the Si sites (2.3×10²⁰ cm⁻³)", "series": ["Dopants on 0.463% of the Si sites of Si (2.3×10²⁰ cm⁻³)", "Ge in Si"], "host": {"name": "Si", "space_group": "Fd-3m", "conventional_vectors_ang": {"a": [5.444, 0.0, 0.0], "b": [0.0, 5.444, 0.0], "c": [0.0, 0.0, 5.444]}, "about": "Its lattice was relaxed beforehand in our DFT code, with r²SCAN.", "conduction_edge_at": "0.83 of the way from Γ to X", "valence_edge_at": "Γ"}, "cell": {"about": "One neutral dopant in a periodic cell with the undoped lattice, so the dopants form an ordered array, all of them substitutional, with no pairs, clusters or compensating defects. It doesn't show whether so much can be dissolved, or how much of it would be active in a real sample. In particular, one neutral dopant can't form a negative DX centre by taking another's electron.", "formula": "Si215Ge", "nearest_dopants_apart_ang": 16.3, "vectors_ang": [[16.333, 0.0, 0.0], [0.0, 16.333, 0.0], [0.0, 0.0, 16.333]]}, "structure": {"method": "r²SCAN in VASP 6.6.1 (our patched build), on a k-mesh of 3×3×3, through Γ, with our own optimiser. PBEsol first relaxed 6 starts with no symmetry in a cell of 64 atoms: the dopant on its site, with its neighbours moved out or in, with a bond broken in either of two ways, and shaken. r²SCAN then relaxed the lowest few there, each with the symmetry that it nearly had, and the best once more with no symmetry and a bond stretched. The lowest, and up to three others that might be lower at this concentration, were then relaxed in this cell. A form with less symmetry is taken only if it's lower by about 0.03 eV. In r²SCAN, a dopant whose valence differs from the replaced atom's began with a moment, and unless one is given lost it, or was lower without it. A hybrid's own relaxation, which wasn't run, might trap a carrier that this leaves free.", "site": "Si site, beside 4 Si", "point_group": "-43m", "keeps_the_site's_symmetry": true, "dopant's_move_ang": 0.0, "bonds_ang": ["Si 2.393", "Si 2.393", "Si 2.393", "Si 2.393"], "note": "Its relaxation hadn't settled, with a force of 0.01 eV/Å left.", "the_replaced_atom's_bonds_ang": ["Si 2.357", "Si 2.357", "Si 2.357", "Si 2.357"], "atoms_near_the_dopant_ang": ["Ge 0.000 0.000 0.000", "Si -1.381 -1.381 -1.381", "Si -1.381 1.382 1.382", "Si 1.382 -1.381 1.382", "Si 1.382 1.382 -1.381", "Si 0.000 2.728 2.728", "Si 0.000 -2.728 2.728", "Si 0.000 -2.728 -2.728", "Si 2.728 0.000 2.728", "Si 2.728 -2.728 0.000", "Si -2.728 0.000 2.728", "Si -2.728 0.000 -2.728", "Si -2.728 2.728 0.000", "Si -2.728 -2.728 0.000", "Si 0.000 2.728 -2.728", "Si 2.728 0.000 -2.728", "Si 2.728 2.728 0.000"]}, "lattice_strain": {"method": "r²SCAN in VASP 6.6.1 (our patched build): the doped cell's stress, less the undoped cell's and corrected for the plane waves' cutoff and the forces left on its atoms, over the host's stiffness. This is the strain that would free the cell, to first order, averaged over the dopant's orientations. It includes the free carriers' own effect. The bands below are at the undoped lattice, and the gap's further change is the undoped host's under this strain, in r²SCAN.", "known_error": "Against measured lattices, for 17 dopants in Si, Ge, diamond, GaAs, GaSb and two oxides, the median error in the strain over the dopants' density was 0.25 Å³, or 9%, with every sign right, which passed our check. In those oxides, Nb's in SrTiO₃ was 1% too large, and Sn's in In₂O₃ 37% too small. It has no layered host.", "mean_linear_strain_percent": 0.018, "linear_strain_over_the_dopants'_density_ang3": 0.76, "gap's_further_change_eV": 0.001}, "bands": {"method": "Each method is a self-consistent run in VASP 6.6.1 (our patched build) on the structure above, with a Gaussian smearing of 0.08 eV and no spin–orbit coupling. Our own script unfolds its orbitals by projecting them on the host's Bloch states. A doped cell's band edge is where most of the weight of the host's edge state has gone, so the dopant's own states may lie in the gap beyond it. Where the dopant splits degenerate states, an edge or valley is the mean of those that fold onto one k-point of the cell. Changes are from the same cell with no dopant, and an edge's own shift is against the mean potential at the cores of the host's atoms beyond the dopant's neighbours. A share on an atom is that of the weight within all the atoms' spheres. Carriers count as free where over half of their orbital (or 35%, if that gives a whole number of them) lies on the host's few states nearest the edge, or nearly all on its nearest dozen, and the edge itself holds some. Two filled orbitals that share one such state evenly count as one. The plane waves reach 430 eV, with the PAW files Ge_d_GW and Si_GW. The array folds host states near the conduction edge onto each other, and the dopant's self-consistent potential mixes them. The scattering potential is the root-mean-square matrix element between those that first become nearly level, about 0.00 eV from the edge and 0.39 Å⁻¹ apart, times the cell's volume. Where a second band is nearly level at the same wavevector, the mean includes the element with it too, which may be zero by symmetry. In the Born approximation the rate of scattering between them goes as its square. It isn't a mobility, and says nothing of scattering between other states. It's left out where the dopant mixes them strongly with further levels.", "known_error": "For 11 isovalent dopants in tetrahedral hosts and In₂O₃, HSE06's change of gap, with the lattice free, always had the measured sign, and a median error of 0.02 eV, or 18% (15 to 34% in the meta-GGAs). It missed our check on the differences between one host's dopants. In our tests on F in ZnO and Al in Si, a cutoff of 620 eV with finer grids moved the meta-GGAs' change of gap, Fermi level and mass by at most 1%. For Al in 54 atoms of Si, a finer k-mesh moved HSE06's by 3%, 1% and under 1%. The array's shape matters. For 147 dopants in two shapes of cell, scaled to one concentration, r²SCAN's change of gap differed by a median of 0.012 eV (28% of it), and for one in ten by over 0.04 eV, or more than its own size.", "r²SCAN, a meta-GGA": {"k_mesh": "3×3×3, through Γ", "spin": "It was run without spin.", "outcome": "It gives no free carriers.", "undoped_gap_eV": 0.779, "gap_change_eV": -0.001, "conduction_edge": {"shift_eV": 0.001, "weight_kept_percent": 100, "on_the_dopant_percent": 0.5}, "valence_edge": {"shift_eV": 0.003, "weight_kept_percent": 100, "on_the_dopant_percent": 0.8}, "gap_between_the_cell's_filled_and_empty_bands_at_the_k_points_run_eV": 0.775, "conduction_band_at_the_level_that_one_electron_for_each_dopant_would_reach": {"slope_over_the_undoped_band's": 1.0, "at_each_pair_of_k_points": [1.0, 1.0], "with_only_the_seven_nearest_put_down_to_the_array": 1.0, "with_the_array's_own_slowing": 1.0, "weight_kept_percent": 100, "on_the_dopant_percent": 0.7, "mostly_in_its_shell": "s", "on_the_replaced_atom_when_undoped_percent": 0.5}, "scattering_potential_for_electrons_eV_ang3": 11.0}, "TASK, a meta-GGA made for band gaps": {"k_mesh": "3×3×3, through Γ", "spin": "It was run without spin.", "outcome": "It gives no free carriers.", "undoped_gap_eV": 1.024, "gap_change_eV": -0.001, "conduction_edge": {"shift_eV": 0.001, "weight_kept_percent": 100, "on_the_dopant_percent": 0.5}, "valence_edge": {"shift_eV": 0.003, "weight_kept_percent": 100, "on_the_dopant_percent": 0.8}, "gap_between_the_cell's_filled_and_empty_bands_at_the_k_points_run_eV": 1.02, "conduction_band_at_the_level_that_one_electron_for_each_dopant_would_reach": {"slope_over_the_undoped_band's": 1.0, "at_each_pair_of_k_points": [1.0, 0.99], "with_only_the_seven_nearest_put_down_to_the_array": 1.0, "with_the_array's_own_slowing": 1.01, "weight_kept_percent": 100, "on_the_dopant_percent": 0.6, "mostly_in_its_shell": "s", "on_the_replaced_atom_when_undoped_percent": 0.5}, "scattering_potential_for_electrons_eV_ang3": 15.0}, "LAK, a meta-GGA made for gaps and bonding": {"k_mesh": "3×3×3, through Γ", "spin": "It was run without spin.", "outcome": "It gives no free carriers.", "undoped_gap_eV": 1.137, "gap_change_eV": -0.002, "conduction_edge": {"shift_eV": 0.001, "weight_kept_percent": 100, "on_the_dopant_percent": 0.5}, "valence_edge": {"shift_eV": 0.003, "weight_kept_percent": 100, "on_the_dopant_percent": 0.8}, "gap_between_the_cell's_filled_and_empty_bands_at_the_k_points_run_eV": 1.132, "conduction_band_at_the_level_that_one_electron_for_each_dopant_would_reach": {"slope_over_the_undoped_band's": 1.0, "at_each_pair_of_k_points": [1.0, 0.99], "with_only_the_seven_nearest_put_down_to_the_array": 1.0, "with_the_array's_own_slowing": 1.01, "weight_kept_percent": 100, "on_the_dopant_percent": 0.6, "mostly_in_its_shell": "s", "on_the_replaced_atom_when_undoped_percent": 0.5}, "scattering_potential_for_electrons_eV_ang3": 11.0}, "no_result": {"HSE06": "It wasn't run in this cell."}, "agreement": "The methods agree on the number of free carriers. At the undoped lattice the gap changes by no more than 0.01 eV in r²SCAN, TASK and LAK."}, "run_times": ["PBEsol relaxation of a doped cell in VASP, 6 runs (64 atoms): 156 to 298 s each on 8 vCPUs (AMD EPYC).", "r²SCAN relaxation of a doped cell in VASP (64 atoms): 438 s on 16 vCPUs (Intel Xeon).", "r²SCAN relaxation of a doped cell in VASP, 10 runs (64 to 216 atoms): 1,109 to 9,412 s each on 32 vCPUs (AMD EPYC, Intel Xeon).", "r²SCAN bands of the doped cell in VASP (216 atoms): 2,316 s on 32 vCPUs (AMD EPYC).", "r²SCAN bands of the undoped cell in VASP (216 atoms): 2,978 s on 32 vCPUs (AMD EPYC).", "TASK bands of the doped cell in VASP (216 atoms): 2,158 s on 32 vCPUs (AMD EPYC).", "TASK bands of the undoped cell in VASP (216 atoms): 1,827 s on 32 vCPUs (AMD EPYC).", "LAK bands of the doped cell in VASP (216 atoms): 2,179 s on 32 vCPUs (AMD EPYC).", "LAK bands of the undoped cell in VASP (216 atoms): 1,533 s on 32 vCPUs (Intel Xeon).", "r²SCAN stress of the doped cell in VASP (216 atoms): 3,969 s on 32 vCPUs (AMD EPYC).", "r²SCAN stress of the undoped cell in VASP (216 atoms): 4,158 s on 32 vCPUs (AMD EPYC)."]}